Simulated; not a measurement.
{"formula": "WCl6", "space_group": "P-3m1", "property": "lattice thermal conductivity", "of": {"temperature_K": 600}, "method": {"name": "the phonons' Boltzmann equation with three-phonon, four-phonon and isotope scattering, and wave-like tunnelling between branches, on forces from r²SCAN+rVV10", "program": "The DFT code, phono3py 4.13 and FourPhonon 1.3, with our own scripts for the force constants", "known_error": "In our tests near 300 K, some in PBEsol, crystals that were too anharmonic for this method or had imaginary modes came out at 0.3 to 4 times the measured value."}, "notes": ["An element's sites are numbered in the order in which the structure lists them.", "Wavevectors q are in the reciprocal axes of the conventional cell.", "The values leave out spin–orbit coupling."], "caution": "Some of these results are doubtful; see the notes after them.", "structure": {"cell": {"a": 10.423, "c": 5.618}, "sites": [["W", "1a", 0, 0, 0], ["W", "2d", "1/3", "2/3", 0.4877], ["Cl", "6i", 0.1037, 0.8963, 0.2353], ["Cl", "6i", 0.2297, 0.7703, 0.7234], ["Cl", "6i", 0.437, 0.563, 0.2521]], "relaxed_in": "r²SCAN+rVV10", "starting_structure": "a calculated one from the Materials Project"}, "values": {"conductivity_W_per_m_K": null}, "ground_state": {"method": "r²SCAN+rVV10", "program": "dft", "energy_above_hull_meV_per_atom": 0, "magnetic_order": "none"}, "notes_on_the_results": {"notes": ["The conductivity isn't settled, since at 600 K the calculated widths of its phonons are on average 11.5% of their frequencies, and we trust this perturbation theory only up to 8%. Without four-phonon scattering, whose calculated rates are unsure once they are so high, the mean width would be 4.4%. The fitted force constants give no imaginary phonon.", "Much of the heat would pass by tunnelling between modes, which this method overestimates in a crystal of weakly bound layers, chains or molecules. The solution itself came to 0.38 W/(m K), as a mean over directions. That and the figures below may be far off, and count as no values. In our tests, crystals that were too anharmonic mostly came out at 0.4 to 0.9 times their measured conductivities, but CuI at 4 times. The force constants were fitted to the forces in 68 randomly displaced supercells, with Born charges found by perturbation theory with r²SCAN.", "By direction, the solution came to 0.33 W/(m K) in the plane of a and b, and 0.48 along c. The lowest isn't settled, since much of it is tunnelling between modes, which this method overestimates across weakly bound layers or chains.", "The heat capacity is 1.61 MJ/(m³ K). In displacements as large as classical thermal motion's, the cubic forces are 24% of the harmonic ones. The strongest bonds set that figure, which says little of a loosely held atom. Over all the modes, most of which carry little heat, the phonons' widths are on average 11.5% of their frequencies, and would be 4.4% without four-phonon scattering. Four-phonon collisions make 35% of the scattering of those that carry the heat.", "Half of the heat is carried by phonons below 32 cm⁻¹, and nine tenths below 165, in a spectrum that reaches 408 and whose widest gap runs from 212 to 318. Half is carried by free paths of over 2.9 nm, in modes that hold 1.7% of the heat capacity. Half is carried by phonons that are faster than 1.3 km/s, and half by those that live longer than 2.1 ps. These medians follow whichever modes still carry the heat, so more scattering can raise them.", "By frequency, in steps of 50 cm⁻¹ from zero, the shares of the heat are 80, 5, 5, 3, 1, 0 and 2%, with 4% above 350. By branch, counted from the lowest at each wavevector, the first 6 carry 17, 20, 18, 5, 10 and 6%, and the other 57 together 23%.", "These are the 8 modes with the largest shares of the heat on this mesh of 275 wavevectors, each with its number of equivalent wavevectors, its frequency, speed and lifetime, and their joint share: branch 3 at q = (1/5, 0, 0), ×6, 19 cm⁻¹, 2.5 km/s, 3.8 ps, 4.0%; branch 1 at q = (1/5, 0, 0), ×6, 10 cm⁻¹, 1.3 km/s, 9.7 ps, 2.9%; branch 5 at q = (1/5, 1/5, 1/11), ×12, 33 cm⁻¹, 1.9 km/s, 3.2 ps, 2.8%; branch 3 at q = (0, 1/5, 1/11), ×6, 22 cm⁻¹, 2.3 km/s, 3.8 ps, 2.7%; branch 3 at q = (1/5, 0, 1/11), ×6, 22 cm⁻¹, 2.2 km/s, 3.0 ps, 2.1%; branch 5 at q = (1/5, 1/5, 0), ×6, 32 cm⁻¹, 2.1 km/s, 3.5 ps, 2.0%; branch 2 at q = (1/5, 0, 1/11), ×6, 15 cm⁻¹, 1.7 km/s, 4.6 ps, 1.9%; branch 2 at q = (0, 1/5, 1/11), ×6, 15 cm⁻¹, 1.7 km/s, 4.4 ps, 1.8%. The modes nearest Γ also stand for the longer waves that the mesh misses, so their shares, and those of the lowest frequencies, depend on the mesh. The four-phonon rates are sampled at random, so the lifetime and share of a mode that is scattered mostly that way can be far off.", "It would be 41% higher without four-phonon scattering, 1% higher with one isotope of each element, and 1% lower by relaxation times, which treat every collision as resisting the flow. Tunnelling between modes gives 49% of it, or 0.19 W/(m K), which is left out of the shares of the heat above. Our own correction for the longest sound waves, which phono3py's mesh samples poorly, gives 5% of the conductivity. In grains of 100 nm, whose walls scatter every phonon, it is 0.37 W/(m K), or 97% as much. That includes 0.19 W/(m K) of tunnelling, which was calculated again with the walls' scattering added to the modes' widths. Of the heat in those grains, tunnelling aside, half is carried below 33 cm⁻¹ and nine tenths below 167, and the lowest three branches carry 54%. Tunnelling isn't calculated again for the mean values without four-phonon scattering and with one isotope of each element, but is held at 0.19 W/(m K).", "By the fitted force constants, the lowest optical mode at Γ is 32 cm⁻¹, moving the atoms mostly along c, with 51% of its kinetic energy on Cl (26% on Cl2 and 25% on Cl3) and 49% on W (49% on W2); and the lowest mode of the waves that double the cell, at M, is 22 cm⁻¹, moving the atoms mostly along c, with 53% of its kinetic energy on Cl (34% on Cl1) and 47% on W (31% on W1 and 16% on W2). Under 40 cm⁻¹ the fit can be off by tens of cm⁻¹, and can hide a weak instability. A mode can be low because its atoms are heavy, so these shares needn't show which atom is held most loosely.", "At 600 K its phonons are strongly damped. Heat then also shifts their frequencies, which is left out, and can change the value by a third or more.", "A separate calculation of its harmonic spectrum, by frozen waves, found no imaginary mode at its own wavevectors.", "The remaining notes are on the crystal's structure and ground state.", "In our tests on crystals of molecules, so narrow a gap in r²SCAN+rVV10 was typically 25 to 40% narrower than HSE06's."]}, "run_times": {"this_property": ["Drawing of randomly displaced supercells: 1 s on 4 vCPUs (AMD EPYC).", "r²SCAN+rVV10 single point, 72 runs: from 5 s (63 atoms, 3 k-points) to 74 s (105 atoms, 2×2×2 k-mesh) on 16 vCPUs, summing to 32 min.", "r²SCAN DFPT permittivity and Born charges with their ground state (21 atoms, 36 k-points, further k-points of its own for the field's response): 21 s on 16 vCPUs (AMD EPYC).", "phono3py and FourPhonon, phonon Boltzmann transport with three-phonon scattering and randomly sampled four-phonon processes, after a fit of force constants to given forces (21 atoms, 275 three-phonon q-points): 3.2 min on 16 vCPUs (Intel Xeon).", "Together these used 9.3 vCPU-hours."]}}